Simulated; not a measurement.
{"formula": "La6PtSe2S3", "space_group": "C2/m", "property": "optical response and colour of a metal", "method": {"name": "r²SCAN+rVV10", "program": "dft", "known_error": "In our tests on 21 metals, its reflectance near 633 nm missed the measured one by 4 percentage points in the median, but by 19 to 28 in copper, TiN and AuAl₂, and in an earlier test by 38 in VN."}, "notes": ["The spectrum is that of independent particles, without local fields or spin–orbit coupling. The free electrons' damping isn't calculated, but taken as 0.1 eV. The transitions between bands are smeared by 0.1 eV, and their lifetimes, which would smooth peaks and dips, are left out.", "A reflectance is a flat surface's at normal incidence, and the colour is that of its mirror reflection in daylight. They and ε are means over polarisations. The film is free-standing and has that mean ε, and the sunlight is AM1.5G. The sphere is far smaller than the wavelength, and a value for a range is a mean over photon energy. The dip is the lowest clear local minimum from 390 to 750 nm, and its place is only rough.", "r²SCAN+rVV10 misplaces the f levels of La, so the transitions from or to them are unreliable.", "The lowest plasmon is taken as the first energy at which ε₁ rises through zero with an ε₂ under 2, or under 5 if that zero is sharp. The strongest peak of energy loss can lie far higher. Over 8 eV ε₁ often grazes zero, so the plasmon can be many eV wide, and another zero could have counted. Its energy hasn't been tested against measurement."], "structure": {"cell": {"a": 18.565, "b": 4.177, "c": 8.477, "beta": 102.93}, "sites": [["La", "4i", 0.1635, 0, 0.5922], ["La", "4i", 0.1706, 0, 0.0772], ["La", "4i", 0.4983, 0, 0.2402], ["Pt", "2a", 0, 0, 0], ["Se", "4i", 0.3321, 0, 0.6635], ["S", "2c", 0, 0, 0.5], ["S", "4i", 0.3335, 0, 0.1672]], "relaxed_in": "r²SCAN+rVV10", "starting_structure": "a calculated one from the Alexandria database"}, "values": {"unscreened_plasma_energy_of_free_electrons_eV": 2.24, "least_unscreened_plasma_energy_over_polarisations_eV": 1.5, "polarisation_of_plasmon_and_onset": "in the direction in which the crystal conducts best", "lowest_plasmon_eV": 11.75, "interband_onset_eV": null, "reflectance_percent": {"450 nm": 17, "550 nm": 14, "633 nm": 40, "650 nm": 44}, "permittivity_at_633_nm": {"ε1": -1.7, "ε2": 3.3}, "dip_in_reflectance": {"wavelength_nm": 520, "reflectance_percent": 12}, "interband_ε2": {"0.5 eV": 56, "0.75 eV": 34, "1 eV": 27, "1.25 eV": 15, "1.5 eV": 6.7, "2 eV": 3.0, "3 eV": 3.3, "5 eV": 6.5}, "plasmonic_quality_−ε1/ε2_at_633_nm": 0.51, "colour_CIELAB": {"L*": 51, "a*": 29, "b*": 5, "C*": 29}, "sunlight_absorbed_by_an_opaque_piece_percent": 51, "daylight_through_a_10_nm_film_percent": 76, "width_of_hyperbolic_range_eV": 0.0, "absorption_of_a_small_sphere_in_water_um2_per_um3": {"400 to 700 nm": 24, "700 to 1350 nm": 14}, "mean_interband_ε2_from_800_to_2500_nm": 26}, "ground_state": {"method": "r²SCAN+rVV10", "program": "dft", "energy_above_hull_meV_per_atom": 29, "magnetic_order": "none"}, "notes_on_the_results": {"notes": ["The free electrons' plasma energy is 2.24 eV (2.7 along b, 2.4 at 11° from c and 1.5 at 24° from a). The plasmon is given for light polarised in the direction in which the crystal conducts best. That polarisation's ε₁ first rises through zero at 2.10 eV, but with an ε₂ of 2.7 that is too damped to count as a plasmon. With such a loss a zero counts only if its width is under a fifth of its energy, and this one's width is 0.58 eV. The lowest zero that is sharp, or has little loss, is the plasmon at 11.75 eV.", "Up to 8 eV, the mean ε₂ of the transitions between bands has a local peak of 8.0 at 6.6 eV. For light polarised in the direction in which the crystal conducts best, the ε₂ of the transitions between bands is already over 1 at 0.3 eV, the lowest energy that is looked at, so no onset is given. A clear window, in which it stays under 1 just above the plasmon, is looked for only where the plasmon lies under 5 eV.", "At 633 nm, depending on the polarisation, the reflectance runs from 35 to 43%, a contrast of 8 points.", "Between 0.5 and 5 eV, a small sphere of it in water absorbs with its most prominent peak at 1.86 eV, where its cross-section for each volume is 52 μm² per μm³ and ε is −3.0 + 3.1i for the polarisation that absorbs most. The sphere's plasmon needs ε₁ near −3.5 and a small ε₂.", "From 0.3 eV, the lowest energy that is looked at, to 1.01 eV, ε₁ is negative for one polarisation and positive for another, and that is the widest of several such stretches. But to count as hyperbolic it has to be larger in size than ε₂ in both, and no such range is 0.05 eV wide. Within that stretch it comes nearest at 0.36 eV, where ε is −91 + 103i along b and 26 + 58i nearly perpendicular to the bc plane."]}, "run_times": {"this_property": ["r²SCAN+rVV10 single point with independent-particle optics (12 atoms, 192 k-points, 96-point k-mesh for the optics, 233 bands, k·p interpolation between the k-points): 78 s on 16 vCPUs (AMD EPYC)."]}}